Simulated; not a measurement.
{"formula": "LiIn2S3I", "space_group": "Cm", "property": "Bader charges", "method": {"name": "r²SCAN+rVV10, with Bader's analysis of the density", "program": "our DFT code", "known_error": "In our tests on over 100 crystals, our DFT code's and VASP's mean charges of an element differed by 0.01 e in the median, and by about 0.3 e at most, in perchlorates, where our DFT code's match a calculation with all the electrons."}, "notes": ["Sites are numbered by element in the order of the structure's list, and are given only where an element's atoms differ by 0.05 e or more.", "A Bader charge is not an oxidation state: in a salt it's usually smaller, and in an alloy it also counts how the atoms share the space.", "Our own script averages the atoms' charges, and gives any maximum of the density on a bond between two like atoms of a non-metal or metalloid to those atoms.", "The values leave out spin–orbit coupling.", "The remaining notes are on the crystal's structure and ground state.", "The gap in r²SCAN+rVV10 is typically 20 to 30% too narrow, by our tests."], "structure": {"cell": {"a": 13.418, "b": 3.979, "c": 7.119, "beta": 99.52}, "sites": [["Li", "2a", 0, 0, 0], ["In", "2a", 0.2673, 0, 0.7323], ["In", "2a", 0.5106, 0, 0.4942], ["S", "2a", 0.4524, 0, 0.8083], ["S", "2a", 0.7025, 0, 0.5371], ["S", "2a", 0.9495, 0, 0.3118], ["I", "2a", 0.2068, 0, 0.0783]], "relaxed_in": "r²SCAN+rVV10", "starting_structure": "a calculated one, made by putting other elements into a structure from the Materials Project or the Crystallography Open Database and relaxing it with the learned potential PET-OMat"}, "values": {"mean_charges_e": {"Li": 0.89, "In": 1.31, "S": -1.01, "I": -0.49}, "charges_of_unlike_sites_e": {"In1": 1.28, "In2": 1.34, "S1": -1.11, "S2": -0.9, "S3": -1.01}, "mean_basin_volumes_Å3": {"Li": 3.8, "In": 19.4, "S": 32.9, "I": 46.3}}, "ground_state": {"method": "r²SCAN+rVV10", "program": "our DFT code", "energy_above_hull_meV_per_atom": 47, "magnetic_order": "none"}, "run_times": {"this_property": ["Our DFT code, r²SCAN+rVV10 single point with Bader charges (7 atoms, 225 k-points): 38 s on 4 vCPUs (Intel Xeon)."]}}